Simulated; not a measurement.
{"formula": "Ba2AlH7", "space_group": "C2/c", "property": "large polarons", "method": {"name": "r²SCAN, by Fröhlich's model and Feynman's solution of it, from the band masses, the Born charges and the vibrations at Γ", "program": "dft", "known_error": "In our tests on six simple semiconductors and halides, the electrons' coupling lay within 20% of the value that follows from measurements in five (listed by Devreese, arXiv:cond-mat/0004497) and was half of it in CuCl (whose measured phonon we took from memory), and holes, edges of d or f bands and compounds of Pb, Bi or Po weren't tested."}, "notes": ["Masses are in electron masses, at the polar phonons' energy from each band edge, and α is the Fröhlich coupling. The model leaves out short-range forces, which can trap a carrier whatever its α.", "Here k is in the reciprocal vectors of the cell that is given.", "The remaining notes are on the crystal's structure and ground state.", "The gap in r²SCAN is typically 20 to 30% too narrow, by our tests."], "structure": {"cell": {"a": 14.207, "b": 10.218, "c": 8.542, "beta": 114.83}, "sites": [["Ba", "8f", 0.0935, 0.1646, 0.0181], ["Ba", "8f", 0.1435, 0.4247, 0.4779], ["Al", "8f", 0.1759, 0.1441, 0.7006], ["H", "8f", 0.0572, 0.3965, 0.1252], ["H", "8f", 0.082, 0.0437, 0.717], ["H", "8f", 0.1008, 0.1518, 0.478], ["H", "8f", 0.1019, 0.2791, 0.7213], ["H", "8f", 0.2347, 0.2534, 0.3261], ["H", "8f", 0.2414, 0.0049, 0.6845], ["H", "8f", 0.2512, 0.3558, 0.0787]], "relaxed_in": "r²SCAN", "starting_structure": "a measured one, of the deuterated compound, from the Crystallography Open Database"}, "values": {"electron_frohlich_coupling": 2.57, "electron_polaron_binding_meV": 239, "electron_polaron_mass_m_e": 2.9, "hole_frohlich_coupling": 2.97, "hole_polaron_binding_meV": 279, "hole_polaron_mass_m_e": 4.5, "mean_longitudinal_polar_phonon_meV": 90}, "ground_state": {"method": "r²SCAN", "program": "dft", "energy_above_hull_meV_per_atom": 0, "magnetic_order": "none"}, "notes_on_the_results": {"notes": ["ε∞ is 4.00 and ε₀ is 11.0, and 1/ε∞ − 1/ε₀, as a mean over directions, is 0.159. The longitudinal polar modes that screen most lie between 30 and 174 meV. One mean stands for them only roughly.", "Electrons, at a point near k = (0, 0.38, 0): the conductivity mass is 1.6, and α uses ⟨√m⟩² = 1.5. Summed over the polar modes, α is 2.57, and with a mean phonon of 90 meV the length √(ħ/2mω) is 5.2 Å. That is only a few atomic spacings, so the model's values are rough, and the carrier may well trap itself and hop. The polaron is bound by 239 meV, and its mass is 2.9. With the band's anisotropy, the coupling adds to the polaron's mass, to first order, as α = 2.88 would in a round band. By direction and band, the masses run from about 0.66 to 2.6 or more, so one mass stands for them only roughly. At 0.23 Å⁻¹ from this edge the band is still within 0.03 eV of it, where even the heaviest fitted mass would put it 0.08 eV away. So the band is flatter along that way than the model takes it to be, or has another valley there, and these carriers' values are rough.", "Holes, at a point near k = (0.17, 0, −0.48): the conductivity mass is 2.1, and α uses ⟨√m⟩² = 2.1, over 2 bands. Summed over the polar modes, α is 2.97, and with a mean phonon of 90 meV the length √(ħ/2mω) is 4.5 Å. The polaron is bound by 279 meV, and its mass is 4.5. With the band's anisotropy, the coupling adds to the polaron's mass, to first order, as α = 3.58 would in a round band. The bands' mixing, which is left out, would make the polaron heavier. By direction and band, the masses run from about 1.1 to 12 or more, so one mass stands for them only roughly. So heavy a carrier, with so short a length, may really be a small polaron, which this model doesn't describe. The band is no ellipsoid, and by a rough estimate its warping could change the polaron's mass by a tenth to a fifth.", "Each band within 0.12 eV of an edge is calculated out to 0.4 Å⁻¹ from it, and interpolated smoothly between the calculated directions. The conductivity mass is from the carriers' mean squared speed in those bands, by Boltzmann's weights. Their kT is set to two fifths of the phonons' energy, so that a parabolic band's current would be carried at that energy.", "For the coupling and the range of masses, a band is taken as a parabola in each direction, which understates α and the polaron's mass where it flattens further out. Where it doesn't reach the phonons' energy, the parabola is fitted where it comes nearest to that, and is rough. In the coupling, a split-off band counts by its Boltzmann factor at 300 K, or is left out if it's over 0.04 eV away and flat in some direction. A polaron's mass is the conductivity mass times the factor that Feynman's whole solution gives for the ellipsoid that best fits its band."]}, "run_times": {"this_property": ["r²SCAN DFPT Γ-point phonons, permittivity and Born charges with their ground state (40 atoms, 24 k-points, further k-points of its own for the field's response): 34 s on 16 vCPUs (AMD EPYC).", "r²SCAN single point with band energies, 3 runs (40 atoms, 24 k-points): from 7 s (bands at 1 k-point) to 18 s (bands at 196 k-points) on 16 vCPUs, summing to 41 s.", "Together these used 20 vCPU-minutes."]}}